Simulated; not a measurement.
{"formula": "C10H10FN2O2V", "space_group": "C2/c", "property": "Bader charges", "method": {"name": "r²SCAN+rVV10, with Bader's analysis of the density", "program": "our DFT code", "known_error": "In our tests on over 100 crystals, our DFT code's and VASP's mean charges of an element differed by 0.01 e in the median, and by about 0.3 e at most, in perchlorates, where our DFT code's match a calculation with all the electrons."}, "notes": ["Sites are numbered by element in the order of the structure's list, and are given only where an element's atoms differ by 0.05 e or more.", "A Bader charge is not an oxidation state: in a salt it's usually smaller, and in an alloy it also counts how the atoms share the space.", "Our own script averages the atoms' charges, and gives any maximum of the density on a bond between two like atoms of a non-metal or metalloid to those atoms.", "The remaining notes are on the crystal's structure and ground state.", "In a crystal of molecules, the gap in r²SCAN+rVV10 was typically 35 to 45% narrower than by G₀W₀ in our tests."], "structure": {"cell": {"a": 11.916, "b": 10.805, "c": 7.842, "beta": 98.01}, "sites": [["N", "8f", 0.1674, 0.1207, 0.1853], ["H", "8f", 0.0329, 0.3963, 0.9451], ["H", "8f", 0.094, 0.2111, 0.7917], ["H", "8f", 0.137, 0.0525, 0.5778], ["H", "8f", 0.1697, 0.427, 0.507], ["H", "8f", 0.2108, 0.292, 0.2881], ["V", "4e", 0, 0.1438, 0.25], ["C", "8f", 0.1166, 0.3932, 0.9065], ["C", "8f", 0.1501, 0.2893, 0.8221], ["C", "8f", 0.193, 0.4897, 0.9434], ["C", "8f", 0.1995, 0.0205, 0.1037], ["C", "8f", 0.2415, 0.2139, 0.2218], ["O", "8f", 0.0454, 0.2279, 0.4165], ["F", "4e", 0, 0.9741, 0.25]], "relaxed_in": "r²SCAN+rVV10", "starting_structure": "a measured one from the Crystallography Open Database"}, "values": {"mean_charges_e": {"N": -1.36, "H": 0.11, "V": 2.23, "C": 0.19, "O": -0.89, "F": -0.72}, "charges_of_unlike_sites_e": {"C1": -0.03, "C2": -0.01, "C3": -0.03, "C4": 0.51, "C5": 0.5}, "mean_basin_volumes_Å3": {"N": 12.5, "H": 5.6, "V": 7.4, "C": 10.6, "O": 18.3, "F": 15.9}}, "ground_state": {"method": "r²SCAN+rVV10", "program": "our DFT code", "energy_above_hull_meV_per_atom": 210, "magnetic_order": "none"}, "notes_on_the_results": {"notes": ["The remaining notes are on the crystal's structure and ground state.", "Its volume ends 5% smaller than in the measured structure from which it began. The calculation leaves out thermal and zero-point expansion."]}, "run_times": {"this_property": ["Our DFT code, r²SCAN+rVV10 single point with Bader charges (52 atoms, 80 k-points): 18 s on 16 vCPUs (AMD EPYC)."]}}